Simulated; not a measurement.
{"series": "the step H in the O vacancy → the vacancy + H on a nearby anion, in a cell of charge +1, at the O vacancy of amorphous InGa₃Zn₂O₈ in a stack of amorphous Al₂O₃ on amorphous InGa₃Zn₂O₈, by its depth at interface 1, amorphous InGa₃Zn₂O₈ under amorphous Al₂O₃", "what_changes": "its depth, and with it the local bonds and strain, which differ from site to site", "about": "These values are gathered from the members' own records, and the series may have further members that aren't given here. A pair of members is compared in the methods that have both. The methods disagree on it if two put it in opposite orders, each by more than any stated margin, and it's otherwise too close to tell if one is within that margin. Signs are counted likewise. A percentage is null where the mean size is within the margin. Agreement between methods doesn't show that they're right.", "quantities": [{"quantity": "the barrier from the start, in eV", "methods_and_checks": ["Plane-wave PAW DFT, with waves that fade out about a cutoff of 510 eV and end at 561, the one k-point (¼, ¼, ¼) and 0.01 eV of Gaussian smearing. A learned potential proposed each route, and r²SCAN and HSE06 each relaxed its ends and its elastic band, unless a member's note says otherwise. The other hybrids are single points on HSE06's path, and the other functionals on r²SCAN's. Each member has its own lowest route, so the partner atoms can differ, as well as what the series changes. A route has a start and an end. Each is this route's own local minimum, with the reactants or the products side by side, and their lowest form can lie well under it. Against 10 measured activation energies of H₂'s reaction with dangling bonds and of the H's loss, with zero-point terms, HSE06 was 0.35 eV off on average (16% of their size). That missed our marks, but beat predicting no change between like cases. The others' mean misses were: HISS 0.36 eV (17%), r²SCAN 0.39 eV (18%). At the Si and Ge of a channel, its barriers counted from H₂ in the gas were on average 0.33 eV too low (21%), and its energies to free an H atom 0.48 eV too high (18%). Some of the measured barriers count from H₂ dissolved in the oxide, which could move that first error by 0.1 eV (6%) either way. Those are all in Si, SiGe, SiC or SiO₂, and no other material's, passivant's or step's energy was checked."], "members": [{"member": "at a depth of 0.3 Å (O216, which was bonded to one Al, one Ga and one Zn)", "note": "The two paths differ in whether Ga8–O130 changes, so some of the functionals' spread may come from that.", "HSE06": 1.67, "HISS": 1.98, "r²SCAN": 1.66}, {"member": "at a depth of 1.1 Å (O117, which was bonded to two Ga and one In)", "note": "The two paths differ in whether Ga6–O258 changes, so some of the functionals' spread may come from that.", "HSE06": 1.26, "HISS": 1.51, "r²SCAN": 1.29}, {"member": "at a depth of 2.6 Å (O74, which was bonded to two Zn and one Ga)", "note": "In r²SCAN another route's end, with the products placed otherwise, lies 0.15 eV under this one's, so the barrier from there is that much higher. The two paths differ in whether Al168–O250 changes, so some of the functionals' spread may come from that.", "HSE06": 0.93, "HISS": 1.16, "r²SCAN": 0.9}, {"member": "at a depth of 4.9 Å (O75, which was bonded to one Ga, one In and one Zn)", "note": "The two paths differ in whether Zn56–H271 and Ga29–O261 change, so some of the functionals' spread may come from that.", "HSE06": 0.74, "HISS": 1.01, "r²SCAN": 0.73}], "agreement": {"margin": 0.05, "all methods": {"on_each_member's_sign": {"agree": 4, "disagree": 0}, "on_each_pair's_order": {"agree": 6, "disagree": 0}}, "HISS against HSE06": {"on_each_member's_sign": {"agree": 4, "disagree": 0}, "on_each_pair's_order": {"agree": 6, "disagree": 0}, "mean_difference": 0.265, "mean_absolute_difference_as_percent_of_the_mean_size": 23.0, "mean_absolute_difference_in_changes_between_members_as_percent_of_their_mean_size": 8.3}, "r²SCAN against HSE06": {"on_each_member's_sign": {"agree": 4, "disagree": 0}, "on_each_pair's_order": {"agree": 6, "disagree": 0}, "mean_difference": -0.005, "mean_absolute_difference_as_percent_of_the_mean_size": 1.7, "mean_absolute_difference_in_changes_between_members_as_percent_of_their_mean_size": 5.8}}}, {"quantity": "the reverse barrier, in eV", "methods_and_checks": ["Plane-wave PAW DFT, with waves that fade out about a cutoff of 510 eV and end at 561, the one k-point (¼, ¼, ¼) and 0.01 eV of Gaussian smearing. A learned potential proposed each route, and r²SCAN and HSE06 each relaxed its ends and its elastic band, unless a member's note says otherwise. The other hybrids are single points on HSE06's path, and the other functionals on r²SCAN's. Each member has its own lowest route, so the partner atoms can differ, as well as what the series changes. A route has a start and an end. Each is this route's own local minimum, with the reactants or the products side by side, and their lowest form can lie well under it. Against 10 measured activation energies of H₂'s reaction with dangling bonds and of the H's loss, with zero-point terms, HSE06 was 0.35 eV off on average (16% of their size). That missed our marks, but beat predicting no change between like cases. The others' mean misses were: HISS 0.36 eV (17%), r²SCAN 0.39 eV (18%). At the Si and Ge of a channel, its barriers counted from H₂ in the gas were on average 0.33 eV too low (21%), and its energies to free an H atom 0.48 eV too high (18%). Some of the measured barriers count from H₂ dissolved in the oxide, which could move that first error by 0.1 eV (6%) either way. Those are all in Si, SiGe, SiC or SiO₂, and no other material's, passivant's or step's energy was checked."], "members": [{"member": "at a depth of 0.3 Å (O216, which was bonded to one Al, one Ga and one Zn)", "note": "The two paths differ in whether Ga8–O130 changes, so some of the functionals' spread may come from that.", "HSE06": 1.87, "HISS": 2.1, "r²SCAN": 1.75}, {"member": "at a depth of 1.1 Å (O117, which was bonded to two Ga and one In)", "note": "The two paths differ in whether Ga6–O258 changes, so some of the functionals' spread may come from that.", "HSE06": 0.73, "HISS": 0.77, "r²SCAN": 0.69}, {"member": "at a depth of 2.6 Å (O74, which was bonded to two Zn and one Ga)", "note": "In r²SCAN another route's end, with the products placed otherwise, lies 0.15 eV under this one's, so the barrier from there is that much higher. The two paths differ in whether Al168–O250 changes, so some of the functionals' spread may come from that.", "HSE06": 0.92, "HISS": 0.94, "r²SCAN": 0.8}, {"member": "at a depth of 4.9 Å (O75, which was bonded to one Ga, one In and one Zn)", "note": "The two paths differ in whether Zn56–H271 and Ga29–O261 change, so some of the functionals' spread may come from that.", "HSE06": 0.68, "HISS": 0.58, "r²SCAN": 0.73}], "agreement": {"margin": 0.05, "all methods": {"on_each_member's_sign": {"agree": 4, "disagree": 0}, "on_each_pair's_order": {"agree": 5, "disagree": 0, "too_close_to_tell": 1}}, "HISS against HSE06": {"on_each_member's_sign": {"agree": 4, "disagree": 0}, "on_each_pair's_order": {"agree": 5, "disagree": 0, "too_close_to_tell": 1}, "mean_difference": 0.0475, "mean_absolute_difference_as_percent_of_the_mean_size": 9.3, "mean_absolute_difference_in_changes_between_members_as_percent_of_their_mean_size": 26.9}, "r²SCAN against HSE06": {"on_each_member's_sign": {"agree": 4, "disagree": 0}, "on_each_pair's_order": {"agree": 5, "disagree": 0, "too_close_to_tell": 1}, "mean_difference": -0.0575, "mean_absolute_difference_as_percent_of_the_mean_size": 7.9, "mean_absolute_difference_in_changes_between_members_as_percent_of_their_mean_size": 15.7}}}, {"quantity": "the reaction energy, in eV", "methods_and_checks": ["Plane-wave PAW DFT, with waves that fade out about a cutoff of 510 eV and end at 561, the one k-point (¼, ¼, ¼) and 0.01 eV of Gaussian smearing. A learned potential proposed each route, and r²SCAN and HSE06 each relaxed its ends and its elastic band, unless a member's note says otherwise. The other hybrids are single points on HSE06's path, and the other functionals on r²SCAN's. Each member has its own lowest route, so the partner atoms can differ, as well as what the series changes. A route has a start and an end. Each is this route's own local minimum, with the reactants or the products side by side, and their lowest form can lie well under it. Against 10 measured activation energies of H₂'s reaction with dangling bonds and of the H's loss, with zero-point terms, HSE06 was 0.35 eV off on average (16% of their size). That missed our marks, but beat predicting no change between like cases. The others' mean misses were: HISS 0.36 eV (17%), r²SCAN 0.39 eV (18%). At the Si and Ge of a channel, its barriers counted from H₂ in the gas were on average 0.33 eV too low (21%), and its energies to free an H atom 0.48 eV too high (18%). Some of the measured barriers count from H₂ dissolved in the oxide, which could move that first error by 0.1 eV (6%) either way. Those are all in Si, SiGe, SiC or SiO₂, and no other material's, passivant's or step's energy was checked."], "members": [{"member": "at a depth of 0.3 Å (O216, which was bonded to one Al, one Ga and one Zn)", "note": "The two paths differ in whether Ga8–O130 changes, so some of the functionals' spread may come from that.", "HSE06": -0.19, "HISS": -0.12, "r²SCAN": -0.09}, {"member": "at a depth of 1.1 Å (O117, which was bonded to two Ga and one In)", "note": "The two paths differ in whether Ga6–O258 changes, so some of the functionals' spread may come from that.", "HSE06": 0.53, "HISS": 0.74, "r²SCAN": 0.6}, {"member": "at a depth of 2.6 Å (O74, which was bonded to two Zn and one Ga)", "note": "In r²SCAN another route's end, with the products placed otherwise, lies 0.15 eV under this one's, so the barrier from there is that much higher. The two paths differ in whether Al168–O250 changes, so some of the functionals' spread may come from that.", "HSE06": 0.01, "HISS": 0.22, "r²SCAN": 0.1}, {"member": "at a depth of 4.9 Å (O75, which was bonded to one Ga, one In and one Zn)", "note": "The two paths differ in whether Zn56–H271 and Ga29–O261 change, so some of the functionals' spread may come from that.", "HSE06": 0.06, "HISS": 0.42, "r²SCAN": -0.01}], "agreement": {"margin": 0.05, "all methods": {"on_each_member's_sign": {"agree": 2, "disagree": 0, "too_close_to_tell": 2}, "on_each_pair's_order": {"agree": 5, "disagree": 1}}, "HISS against HSE06": {"on_each_member's_sign": {"agree": 3, "disagree": 0, "too_close_to_tell": 1}, "on_each_pair's_order": {"agree": 5, "disagree": 0, "too_close_to_tell": 1}, "mean_difference": 0.212, "mean_absolute_difference_as_percent_of_the_mean_size": 107.6, "mean_absolute_difference_in_changes_between_members_as_percent_of_their_mean_size": 39.4}, "r²SCAN against HSE06": {"on_each_member's_sign": {"agree": 2, "disagree": 0, "too_close_to_tell": 2}, "on_each_pair's_order": {"agree": 5, "disagree": 0, "too_close_to_tell": 1}, "mean_difference": 0.0475, "mean_absolute_difference_as_percent_of_the_mean_size": 41.8, "mean_absolute_difference_in_changes_between_members_as_percent_of_their_mean_size": 24.0}}}]}